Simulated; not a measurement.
{"formula": "Mg4PdZn3", "space_group": "P4/mmm", "property": "orbital make-up of the electronic states", "method": {"name": "r²SCAN, with Löwdin's projections of the states", "program": "our DFT code", "known_error": "In our tests on 61 crystals, our DFT code and VASP agreed within 0.05 eV on a centre and 1 point on a share nine times in ten, but another choice of orbitals often changes a share by 10 to 60% of itself, and typically moves a centre by 0.1 eV, or by 0.3 for an early metal's d and 0.7 for a metal's p."}, "notes": ["Our DFT code projects the states on free atoms' orbitals, made orthogonal by Löwdin's method, and our own script averages over energy, so counts and shares are approximate.", "A shell's centre is the mean energy of the middle 80% of its filled states, over all its element's atoms, and its marks are the means around their 10% and 90% points. Its count includes its share of the bonds, so a formally empty shell has one too.", "In our tests against measurement (in arXiv:1505.05245 and arXiv:2007.11150), r²SCAN put the d states of Zn and Cd 1.6 to 3.2 eV too high.", "Energies are from the Fermi level, and states are counted down to −12 eV, or −17 for Zn 3d. A shell may have gaps between its marks, so its centre is a mean and needn't be a level. Weight in a distant band can pull a mark far out, and the centre too.", "Densities of states are of both spins, and are converged to about 5%, except beside narrow peaks and in dips. Those at the Fermi level are averaged over about 0.1 eV, so beside a steep edge they take in its tail."], "caution": "Some of these results are doubtful; see the notes after them.", "structure": {"cell": {"a": 3.215, "c": 13.073}, "sites": [["Mg", "2g", 0, 0, 0.1156], ["Mg", "2g", 0, 0, 0.3713], ["Pd", "1c", 0.5, 0.5, 0], ["Zn", "1d", 0.5, 0.5, 0.5], ["Zn", "2h", 0.5, 0.5, 0.2419]], "relaxed_in": "r²SCAN", "starting_structure": "a calculated one from the Alexandria database"}, "values": {"filled_shells": {"Pd 4d": {"electrons_per_atom": 9.7, "centre_eV": -3.36, "lower_mark_eV": -4.4, "upper_mark_eV": -2.3}, "Zn 3d": {"electrons_per_atom": 10.0, "centre_eV": -7.68, "lower_mark_eV": -7.9, "upper_mark_eV": -7.5}}, "states_at_the_fermi_level_per_eV_per_atom": 0.28, "mean_states_per_eV_per_atom_in_ranges_from_the_fermi_level": {"−1.5 to 0 eV": 0.31, "−0.3 to 0 eV": 0.28, "0 to 0.3 eV": 0.29, "0 to 1.5 eV": 0.28}, "shares_at_the_fermi_level_percent": {"Pd 4d": 6, "Zn 3d": 1, "the rest": 94}, "states_at_the_fermi_level_per_eV_per_atom_of_its_element": {"Pd 4d": 0.13, "Zn 3d": 0.004}}, "ground_state": {"method": "r²SCAN", "program": "our DFT code", "energy_above_hull_meV_per_atom": 56, "magnetic_order": "none"}, "notes_on_the_results": {"notes": ["Within 1.5 eV of the Fermi level the density of states, per eV and atom and averaged over about 0.1 eV, is highest (0.34) at −1.05 eV. Within 1.5 eV of the Fermi level it is lowest (0.25) at +0.75 eV.", "The rest of the states lies in shells that aren't named, such as most elements' outer s, or in no orbital, as between the atoms. At the Fermi level it is so large that the named shells are a poor description. Most metals' empty p shells aren't projected on, so their neighbours' counts and shares take in part of that weight."]}, "run_times": {"this_property": ["Our DFT code, r²SCAN single point with density of states (8 atoms, 363 k-points, 2,000-point k-mesh for the density of states): 28 s on 4 vCPUs (AMD EPYC)."]}}